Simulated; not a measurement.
{"material": "amorphous SiO₂/largely crystalline HfO₂ with an oxide layer of 75% Cs and 25% Pb", "family": "dipole layers between amorphous silica and largely crystalline hafnia", "design": {"dopant": "Cs", "codopant": "Pb", "share": 25}, "added_cations_1e14_per_cm2": {"Cs": 5.44, "Pb": 1.81}, "method": "Learned potentials made this structure. NEP89 quenched the two films, and PET-MAD relaxed them, and then, with every mass set to 25 u, melted the middle of the stack at 5000 K, held it at 3200 K for 4.5 ps, cooled it to 1400 K in 9 ps and then to 100 K, and relaxed it. r²SCAN at 500 eV (PAW, Γ point, dipole correction) then relaxed it for up to 12 steps, towards 0.12 eV/Å. Atoms tagged 0 stayed where the potentials put them, and those tagged 2 moved as one body. The undoped stacks' and crystalline oxides' values were calculated beforehand in the DFT code, with the same PAW files. A threshold shift is the vacuum step of a blank, which is the same stack with a layer of HfO₂, less this stack's.", "check_against_measurements": "This method missed its check: for six elements, differences between mean shifts were 0.32 V off, where 0.25 was allowed and predicting no change gives 0.44. That supports a large change's direction, and not its size. The other quantities are unchecked. No measured shift was compared for Cs. No measured shift was compared for Pb.", "limits": "There is no silicon channel, gate metal or fixed charge, and the layer was put at the interface by hand. The potentials have no explicit long-range electrostatics. PET-MAD's energies favour large dipoles more than r²SCAN's do, so it probably exaggerates differences between layers. The slab's free faces can set its gap. The melt's height is fixed by an assumed volume for each oxide, which the added thickness mostly repeats.", "note": "This is one small glass. Its step scatters from glass to glass by 0.6 to 1.2 V, depending on the layer, so only the mean of many is a prediction. A state's shares are as the DFT code divides it among the atoms, and another division would give other shares.", "zero_of_the_shifts": "The blank only adds HfO₂ to HfO₂, which should shift nothing, yet its vacuum step lies 0.26 ± 0.05 V from that of the stack with no layer, for an unknown cause. So the zero of these shifts is unsure by about that much, and those from the blank were mostly more negative than the measured ones.", "threshold_shift_of_all_cells_V": {"mean": -2.036, "standard_error": 0.105, "cells": 127, "mean_from_the_stack_with_no_layer": -1.767}, "r2SCAN": {"vacuum_step_hafnia_less_silica_eV": -0.559, "slab_gap_eV": 3.576, "highest_filled_state_shares": {"O": 0.66, "Si": 0.01, "Hf": 0.03, "Cs": 0.03, "Pb": 0.26}, "lowest_empty_state_shares": {"O": 0.36, "Si": 0.01, "Hf": 0.08, "Cs": 0.08, "Pb": 0.47}, "threshold_shift_V": -1.263, "largest_force_left_eV_per_angstrom": 0.109, "dopants": {"Cs": {"effective_coordination_number": 5.18, "oxygen_bond_angstrom": 3.07, "share_of_its_oxygens_on_Si": 0.67, "share_of_its_oxygens_on_Hf": 0.33}, "Pb": {"effective_coordination_number": 2.77, "oxygen_bond_angstrom": 2.23, "share_of_its_oxygens_on_Si": 0.17, "share_of_its_oxygens_on_Hf": 0.83}}, "Si_O_Si_bridges": 47, "oxygens_on_one_Si": 3, "O_O_bonds": 0}, "structure_from_the_learned_potentials": {"cell_angstrom": [10.5, 10.5, 30.0], "elements": "O O Si O O O O O O Si Si Si Si O O Si O Si O O O Si Si O O Si O O Si O O O O Si O Si Si O O Si O O O O O O O O Si O O O Si O O O O Si Si Si Si O Si Si O O O O O Si O O Hf O O Hf O Hf Hf O O O Hf Hf O O Hf O Hf O Hf O O O Hf O Hf O O O O O Hf O O O O O O O O O O O O O O O O Hf O O Hf Hf O O O Hf O O Hf Hf O O O Hf O O Hf Hf O Hf Hf Hf O Cs Cs O Cs O Pb Cs Cs Pb Cs O O", "tags": "1100100101001000111011101110101010011110011010010110010101100001001110102121212121212111222222121111122122221112111121111112112222112222122121221111111111111", "positions_angstrom": [[3.437, 2.679, 12.163], [4.401, 8.263, 9.787], [0.344, 5.976, 6.09], [9.718, 9.804, 5.279], [2.627, 5.196, 12.164], [4.152, 6.838, 7.777], [7.251, 0.693, 5.163], [9.201, 4.565, 10.562], [0.529, 8.757, 7.397], [6.704, 10.068, 11.236], [0.458, 9.596, 8.769], [3.5, 6.407, 6.35], [6.089, 5.942, 12.809], [6.832, 5.11, 6.64], [0.654, 3.058, 7.822], [5.507, 4.121, 6.508], [6.797, 10.413, 9.643], [9.385, 8.978, 11.227], [7.816, 5.861, 8.944], [6.113, 8.684, 7.783], [1.716, 2.426, 10.088], [5.316, 3.171, 9.587], [8.356, 5.978, 10.504], [4.323, 5.068, 5.893], [0.444, 8.779, 11.945], [1.816, 9.348, 11.303], [5.083, 7.008, 12.1], [5.189, 3.599, 8.017], [0.476, 2.08, 9.102], [5.562, 2.706, 5.636], [7.235, 5.752, 11.65], [8.28, 10.356, 7.366], [8.675, 2.658, 12.154], [6.818, 10.139, 8.049], [4.544, 0.043, 5.246], [3.009, 1.778, 10.879], [3.877, 4.289, 11.961], [5.229, 9.629, 11.742], [9.634, 9.352, 9.638], [5.759, 1.071, 5.8], [3.595, 9.379, 7.397], [5.182, 4.551, 12.937], [6.921, 3.037, 10.03], [9.48, 6.137, 7.02], [4.353, 1.833, 9.904], [8.721, 3.647, 7.37], [3.735, 7.748, 5.388], [1.709, 9.11, 9.687], [0.486, 8.895, 5.763], [9.492, 2.18, 9.718], [9.374, 7.162, 10.901], [1.92, 6.02, 6.568], [4.563, 8.34, 8.201], [6.947, 0.832, 12.2], [1.916, 9.595, 5.318], [4.553, 4.332, 10.435], [0.292, 7.362, 5.194], [4.445, 8.269, 11.404], [8.484, 1.125, 12.784], [8.717, 0.44, 5.895], [3.476, 9.358, 5.769], [0.119, 4.393, 5.611], [10.071, 3.192, 6.605], [8.48, 3.091, 10.61], [9.642, 1.796, 5.893], [0.574, 0.648, 8.393], [2.934, 8.386, 11.959], [2.43, 0.363, 11.444], [6.575, 6.33, 14.265], [8.234, 5.179, 7.507], [7.727, 8.834, 11.497], [5.866, 0.78, 7.396], [6.665, 5.902, 23.31], [6.56, 1.966, 17.399], [4.917, 7.015, 23.019], [6.722, 7.017, 19.189], [6.664, 4.529, 24.783], [5.08, 4.385, 20.651], [1.418, 3.238, 24.411], [6.678, 5.684, 21.169], [3.167, 4.529, 24.781], [8.439, 0.677, 19.247], [8.417, 8.488, 24.406], [3.196, 1.333, 19.156], [1.419, 9.744, 22.824], [1.364, 0.239, 19.122], [8.412, 4.497, 20.733], [9.971, 3.225, 20.537], [3.165, 5.902, 23.308], [3.166, 9.779, 24.782], [10.166, 0.655, 23.306], [10.166, 4.532, 24.783], [3.167, 2.088, 24.837], [6.667, 7.338, 24.835], [1.46, 9.44, 20.717], [1.418, 4.493, 22.827], [10.156, 7.052, 19.552], [10.163, 8.39, 21.027], [3.178, 5.298, 21.028], [6.636, 0.393, 21.162], [8.575, 8.28, 19.032], [8.415, 4.493, 22.828], [8.417, 3.238, 24.41], [6.754, 8.408, 20.802], [10.167, 2.09, 24.835], [3.166, 7.338, 24.833], [4.917, 1.767, 23.02], [10.167, 7.341, 24.834], [2.973, 1.703, 17.227], [1.344, 8.086, 19.048], [8.518, 5.7, 19.16], [8.415, 9.743, 22.822], [10.193, 5.717, 21.199], [10.211, 0.408, 21.186], [3.132, 8.276, 20.867], [1.799, 2.806, 19.6], [8.416, 7.018, 23.019], [5.02, 5.542, 19.077], [6.947, 3.27, 20.272], [6.452, 1.578, 19.218], [3.142, 0.356, 21.124], [4.575, 2.676, 19.783], [10.305, 1.582, 19.388], [6.666, 0.652, 23.31], [10.351, 2.318, 17.57], [3.329, 6.922, 17.191], [10.166, 9.781, 24.776], [1.418, 8.488, 24.407], [4.916, 9.74, 22.825], [1.418, 1.77, 23.02], [8.404, 9.637, 20.677], [1.305, 4.398, 20.678], [4.917, 4.491, 22.825], [6.667, 2.088, 24.836], [6.667, 9.779, 24.781], [4.917, 8.486, 24.409], [1.254, 5.575, 19.101], [8.416, 1.769, 23.019], [3.166, 0.652, 23.311], [3.2, 6.895, 19.11], [1.416, 7.018, 23.018], [4.925, 9.403, 20.702], [10.166, 5.904, 23.311], [4.917, 3.237, 24.408], [9.393, 0.071, 11.946], [5.161, 1.808, 14.594], [8.32, 3.593, 15.935], [6.669, 7.026, 17.25], [1.632, 5.905, 9.649], [8.534, 1.161, 14.353], [5.194, 5.844, 16.242], [0.156, 5.711, 13.244], [7.75, 9.676, 16.303], [1.632, 3.416, 17.063], [1.905, 9.386, 16.319], [4.91, 8.042, 19.174], [4.907, 0.168, 19.081]]}, "structure_after_r2SCAN": {"cell_angstrom": [10.5, 10.5, 30.0], "elements": "O O Si O O O O O O Si Si Si Si O O Si O Si O O O Si Si O O Si O O Si O O O O Si O Si Si O O Si O O O O O O O O Si O O O Si O O O O Si Si Si Si O Si Si O O O O O Si O O Hf O O Hf O Hf Hf O O O Hf Hf O O Hf O Hf O Hf O O O Hf O Hf O O O O O Hf O O O O O O O O O O O O O O O O Hf O O Hf Hf O O O Hf O O Hf Hf O O O Hf O O Hf Hf O Hf Hf Hf O Cs Cs O Cs O Pb Cs Cs Pb Cs O O", "tags": "1100100101001000111011101110101010011110011010010110010101100001001110102121212121212111222222121111122122221112111121111112112222112222122121221111111111111", "positions_angstrom": [[3.466, 2.668, 12.179], [4.394, 8.305, 9.784], [0.344, 5.976, 6.09], [9.718, 9.804, 5.279], [2.659, 5.18, 12.219], [4.152, 6.838, 7.777], [7.251, 0.693, 5.163], [9.222, 4.559, 10.509], [0.529, 8.757, 7.397], [6.755, 10.03, 11.235], [0.458, 9.596, 8.769], [3.5, 6.407, 6.35], [6.12, 5.96, 12.738], [6.832, 5.11, 6.64], [0.654, 3.058, 7.822], [5.507, 4.121, 6.508], [6.809, 10.369, 9.646], [9.419, 8.938, 11.152], [7.813, 5.874, 8.924], [6.113, 8.684, 7.783], [1.716, 2.416, 10.102], [5.316, 3.172, 9.591], [8.379, 5.966, 10.469], [4.323, 5.068, 5.893], [0.448, 8.76, 11.931], [1.823, 9.356, 11.308], [5.081, 6.993, 12.039], [5.189, 3.599, 8.017], [0.482, 2.08, 9.102], [5.562, 2.706, 5.636], [7.23, 5.728, 11.568], [8.28, 10.356, 7.366], [8.73, 2.659, 12.109], [6.818, 10.139, 8.049], [4.544, 0.043, 5.246], [3.022, 1.781, 10.894], [3.909, 4.272, 11.998], [5.286, 9.61, 11.781], [9.617, 9.23, 9.544], [5.759, 1.071, 5.8], [3.595, 9.379, 7.397], [5.234, 4.57, 12.939], [6.924, 3.044, 10.017], [9.48, 6.137, 7.02], [4.358, 1.831, 9.906], [8.721, 3.647, 7.37], [3.735, 7.748, 5.388], [1.71, 9.128, 9.694], [0.486, 8.895, 5.763], [9.482, 2.183, 9.667], [9.403, 7.135, 10.883], [1.92, 6.02, 6.568], [4.563, 8.34, 8.201], [7.063, 0.81, 12.145], [1.916, 9.595, 5.318], [4.553, 4.325, 10.452], [0.292, 7.362, 5.194], [4.458, 8.287, 11.396], [8.64, 1.081, 12.627], [8.717, 0.44, 5.895], [3.476, 9.358, 5.769], [0.119, 4.393, 5.611], [10.071, 3.192, 6.605], [8.489, 3.093, 10.571], [9.642, 1.796, 5.893], [0.574, 0.648, 8.393], [2.948, 8.396, 11.958], [2.444, 0.364, 11.461], [6.706, 6.441, 14.129], [8.234, 5.179, 7.507], [7.789, 8.814, 11.537], [5.866, 0.78, 7.396], [7.882, 5.098, 23.034], [7.696, 1.258, 17.205], [6.134, 6.212, 22.743], [7.939, 6.241, 18.887], [7.881, 3.725, 24.506], [6.301, 3.61, 20.379], [2.635, 2.434, 24.134], [7.898, 4.91, 20.896], [4.384, 3.725, 24.505], [9.638, -0.094, 18.984], [9.634, 7.685, 24.13], [4.4, 0.554, 18.904], [2.636, 8.94, 22.548], [2.576, -0.551, 18.846], [9.621, 3.727, 20.46], [11.166, 2.449, 20.227], [4.382, 5.098, 23.032], [4.383, 8.975, 24.506], [11.383, -0.148, 23.03], [11.383, 3.728, 24.507], [4.384, 1.284, 24.561], [7.884, 6.534, 24.559], [2.664, 8.658, 20.444], [2.635, 3.689, 22.55], [11.362, 6.278, 19.277], [11.364, 7.6, 20.757], [4.379, 4.536, 20.736], [7.842, -0.402, 20.898], [9.796, 7.506, 18.742], [9.632, 3.69, 22.551], [9.634, 2.434, 24.134], [7.974, 7.629, 20.505], [11.384, 1.286, 24.558], [4.382, 6.534, 24.557], [6.134, 0.963, 22.744], [11.384, 6.537, 24.558], [4.148, 0.944, 16.988], [2.564, 7.292, 18.806], [9.726, 4.911, 18.87], [9.632, 8.939, 22.546], [11.398, 4.935, 20.922], [11.432, -0.382, 20.904], [4.345, 7.486, 20.614], [2.996, 2.018, 19.334], [9.633, 6.214, 22.743], [6.234, 4.755, 18.804], [8.15, 2.512, 20.0], [7.642, 0.804, 19.003], [4.347, -0.437, 20.851], [5.768, 1.883, 19.578], [11.516, 0.789, 19.104], [7.883, -0.151, 23.034], [11.53, 1.552, 17.298], [4.476, 6.149, 16.988], [11.383, 8.978, 24.5], [2.634, 7.684, 24.13], [6.133, 8.936, 22.549], [2.635, 0.966, 22.743], [9.617, 8.851, 20.39], [2.495, 3.608, 20.404], [6.134, 3.687, 22.548], [7.884, 1.284, 24.56], [7.884, 8.975, 24.505], [6.134, 7.682, 24.132], [2.437, 4.768, 18.822], [9.633, 0.965, 22.742], [4.383, -0.151, 23.034], [4.411, 6.105, 18.929], [2.633, 6.214, 22.742], [6.14, 8.618, 20.426], [11.382, 5.1, 23.034], [6.134, 2.433, 24.132], [9.488, 0.111, 11.646], [5.888, 1.586, 14.711], [9.41, 3.037, 15.996], [7.88, 6.255, 16.954], [1.689, 5.854, 9.67], [8.816, 0.947, 14.172], [6.228, 5.191, 16.005], [0.171, 5.774, 13.274], [8.504, 9.093, 15.942], [2.81, 2.684, 16.849], [3.279, 8.597, 16.036], [6.115, 7.253, 18.91], [6.109, -0.618, 18.807]]}, "run_times": ["melt and quench of 2 cells with the learned potential PET-MAD, 64 runs (157 atoms): 2,016 to 4,639 s each on 4 vCPUs (AMD EPYC, Intel Xeon).", "r²SCAN relaxation, 127 runs (157 atoms): 111 to 1,214 s each on 16 vCPUs (AMD EPYC, Intel Xeon).", "HSE06 single point, 4 runs (157 atoms): 427 to 659 s each on 16 vCPUs (AMD EPYC)."]}